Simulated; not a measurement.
{"formula": "La3RhGa3Sn2", "space_group": "P-62m", "property": "Bader charges", "method": {"name": "r²SCAN, with Bader's analysis of the density", "program": "our DFT code", "known_error": "In our tests on over 100 crystals, our DFT code's and VASP's mean charges of an element differed by 0.01 e in the median, and by about 0.3 e at most, in perchlorates, where our DFT code's match a calculation with all the electrons."}, "notes": ["A Bader charge is not an oxidation state: in a salt it's usually smaller, and in an alloy it also counts how the atoms share the space.", "Our own script averages the atoms' charges, and gives any maximum of the density on a bond between two like atoms of a non-metal or metalloid to those atoms.", "Electrons between the atoms, as in an electride, count as an atom's unless the density has a maximum there.", "The values leave out spin–orbit coupling."], "structure": {"cell": {"a": 7.543, "c": 4.538}, "sites": [["La", "3f", 0.3845, 0, 0], ["Rh", "1a", 0, 0, 0], ["Ga", "3g", 0.7875, 0, 0.5], ["Sn", "2d", "1/3", "2/3", 0.5]], "relaxed_in": "r²SCAN", "starting_structure": "a calculated one from the Alexandria database"}, "values": {"mean_charges_e": {"La": 1.39, "Rh": -1.1, "Ga": -0.21, "Sn": -1.2}, "mean_basin_volumes_Å3": {"La": 23.6, "Rh": 22.9, "Ga": 21.1, "Sn": 33.2}}, "ground_state": {"method": "r²SCAN", "program": "our DFT code", "energy_above_hull_meV_per_atom": 86, "magnetic_order": "none"}, "run_times": {"this_property": ["Our DFT code, r²SCAN single point with Bader charges (9 atoms, 539 k-points): 64 s on 4 vCPUs (Intel Xeon)."]}}